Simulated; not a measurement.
{"property": "binding energies and charge levels of a defect pair", "host": "wurtzite ZnO", "formula": "ZnO", "space_group": "P6_3mc", "defect": "Cl on a site of O next to Mg on a site of Zn", "symbol": "Cl_O–Mg_Zn", "method": "The defects' values and the gaps are calculated by DFT, and not measured. The main ones are the hybrid HSE06's, with PBE0's and r²SCAN's beside them where those were obtained. The program is the DFT code, a plane-wave PAW code, at 420 eV, with one mean-value k-point in each supercell. In every functional the cell is held at r²SCAN's lattice, and the host's sites and the distances between them are r²SCAN's. At each charge r²SCAN relaxed many starts in the small cell (sites, bonds made or broken, spins and random moves), and the best of those in the main cell. HSE06 then relaxed the best few at the charges that might be stable, with further starts where a carrier might settle on one atom. PBE0, whose gap is wider, relaxed HSE06's lowest states again. Charged cells have Kumagai and Oba's correction (Phys. Rev. B 89, 195205), by our own code, with the static permittivity. Band edges are the perfect crystal's in the same functional, a hybrid's from a coarse mesh plus r²SCAN's change to a fine one, and they aren't shifted to the measured gap. As a check of the size, r²SCAN's lowest structures were relaxed again in the large cell. There is no spin–orbit coupling, dispersion term or vibrational energy. Each run's spin is collinear and fixed. Open shells with no net spin were tried only on dangling bonds in a covalent crystal, or where some moments had turned over by themselves. Holes on separate anions were mostly tried only with parallel spins, so their net spin is undecided.", "known_error": "Against 60 measured levels of pairs, most of them in Si and none a deep one in an oxide, this method's HSE06 missed by 0.09 eV on average and by at most 0.42, so close levels or spins may be in the wrong order, and 14 of the 60 came out metastable or at or beyond a band's edge. Against 18 measured binding energies HSE06 missed by 0.21 eV on average and by at most 0.74, nearly always binding too strongly. Other functionals' values weren't checked against measurements. Levels in wide-gap oxides and nitrides are probably less sure, since they move with the share of exact exchange. The large cell moved about 95% of r²SCAN's levels and bindings by 0.09 eV or less, though it tends to move a layered host's further. Searching 61 defects again, with three times the random moves, found a lower state in HSE06 for 5 of them, by 0.2 to 0.5 eV, and at 7 of 183 stable charges.", "definitions": "The two parts are nearest neighbours of their kinds of site, and an interstitial lies beside its partner or on an atom beside it. A binding energy is the separate parts' energy less the pair's, so it's positive where they attract. At a fixed charge the parts share it in the cheapest way that their counted states allow, which may leave a hole (h⁺) or an electron (e⁻) to the crystal. At a given Fermi level each has its own stable charge, and electrons come and go at that level. A neutral defect is the lowest of its neutral state and its charged ones with their carriers given to the crystal, at the band's edge or self-trapped. Each charge has the lowest sites, shape and spin that were found for it, so a level may join states on unlike sites. Levels are thermodynamic. Stable charges, structures and unlabelled values are HSE06's. A level at or just beyond an edge is of a localised state, and may lie inside the real gap, above all where HSE06's is too narrow. Another functional's values are for the same charges, from its own valence band, and may lie outside its own gap. They're left out where no such state was obtained in it, or its lowest isn't counted. A state isn't counted if a carrier has over 30% of its weight spread on the far half of the atoms, so shallow, hydrogen-like levels are missing, and such a donor or acceptor shows as charged across the gap. Nor is one in which the host breaks down at an extreme charge, by joining its anions with more holes than the parts bring or by further atoms leaving their sites, though most that have a milder charge's shape do count, as do most pairs with v_O at +2. Such states weren't searched in full. A state's energy is its cell's less the perfect cell's, with its electrons exchanged at the valence band's top and no reservoir for its atoms. Its nearest atoms are in Å from its middle. An atom's moment is the spin in its share of the cell, which can be a neighbour's dangling bond's. A small v is a vacancy.", "notes_with_values_in_HSE06_unless_they_name_another_method": [], "band_gap_eV": {"HSE06": 2.53, "PBE0": 3.21, "r2SCAN": 1.24}, "binding_energies": {"at_fixed_charge": [{"reaction": "Cl_O(+1) + Mg_Zn(0) → Cl_O–Mg_Zn(+1)", "binding_eV": {"HSE06": -0.12, "PBE0": -0.11, "r2SCAN": -0.12, "r2SCAN_in_the_large_cell": -0.12}}], "by_fermi_level_in_HSE06": [{"fermi_level": "the valence band's top", "reaction": "Cl_O(+1) + Mg_Zn(0) → Cl_O–Mg_Zn(+1)", "binding_eV": {"HSE06": -0.12}}, {"fermi_level": "mid-gap", "reaction": "Cl_O(+1) + Mg_Zn(0) → Cl_O–Mg_Zn(+1)", "binding_eV": {"HSE06": -0.12}}, {"fermi_level": "the conduction band's bottom", "reaction": "Cl_O(+1) + Mg_Zn(0) → Cl_O–Mg_Zn(+1)", "binding_eV": {"HSE06": -0.12}}], "between_neutral_defects_in_HSE06": {"binding_eV": {"HSE06": -0.12}, "with_their_carriers_in_the_crystal": ["Cl_O–Mg_Zn(+1)", "Cl_O(+1)"]}, "further_apart_in_r2SCAN": {"charge": 1, "about": "Some pairings beyond nearest neighbours, on the nearest pair's kinds of site, each relaxed once at its spin, with no search. A negative energy means that it's bound more strongly.", "pairings": [{"sites_apart_Å": 3.23, "energy_above_the_nearest_pair_eV": {"r2SCAN": -0.16}}, {"sites_apart_Å": 3.79, "energy_above_the_nearest_pair_eV": {"r2SCAN": -0.15}}, {"sites_apart_Å": 3.79, "energy_above_the_nearest_pair_eV": {"r2SCAN": -0.14}}, {"sites_apart_Å": 4.57, "energy_above_the_nearest_pair_eV": {"r2SCAN": -0.13}}]}}, "stable_charges_in_HSE06": [1], "charge_transition_levels": [], "parts_alone": {"Cl_O": {"stable_charges_in_HSE06": [1], "charge_transition_levels": []}, "Mg_Zn": {"stable_charges_in_HSE06": [0], "charge_transition_levels": []}}, "states": [{"method": "HSE06", "charge": 1, "stable_for_fermi_levels_eV": [0.0, 2.53], "net_spin_μB": 0, "structure": "One Mg lies 0.65 Å from a 4-fold site of Zn, with 4 O at 1.93 to 2.41 Å and 1 Cl at 2.49 Å. One Cl lies on a 4-fold site of O, with 3 Zn at 2.38 Å and 1 Mg at 2.49 Å. Those two atoms are 2.49 Å apart.", "energy_eV": {"HSE06": 876.77}, "of_which_Kumagai_Oba_correction_eV": 0.229, "nearest_atoms": ["Mg 0.00 0.00 -1.25", "Cl 0.00 0.00 1.25", "O -1.67 0.97 -1.30", "O 1.67 0.97 -1.30", "O 0.00 -1.93 -1.30", "Zn 1.91 1.11 2.13", "Zn 0.00 -2.21 2.12", "Zn -1.91 1.11 2.13", "O 0.00 0.00 -3.65"], "next_state_found": {"method": "HSE06", "higher_by_eV": {"HSE06": 0.11}, "net_spin_μB": 0, "structure": "One Cl lies on a 4-fold site of O, with 1 Mg at 2.37 Å and 3 Zn at 2.38 to 2.42 Å. One Mg lies 0.37 Å from a 4-fold site of Zn, with 3 O at 1.91 to 1.92 Å and 1 Cl at 2.37 Å. Those two atoms are 2.37 Å apart."}}], "search": {"charges_tried": [-1, 0, 1, 2, 3], "r2SCAN_relaxations_in_the_small_cell": 139, "r2SCAN_relaxations_in_the_main_cell": 6, "HSE06_relaxations": 6}, "host_crystal": {"lattice": "relaxed in r²SCAN", "primitive_cell_Å": ["3.2351 0.0000 0.0000", "-1.6176 2.8017 0.0000", "0.0000 0.0000 5.2112"], "atoms_Å": ["Zn 0.0000 1.8678 5.2096", "Zn 1.6176 0.9339 2.6040", "O 0.0000 1.8678 1.9767", "O 1.6176 0.9339 4.5823"], "static_permittivity_in_r2SCAN_xx_yy_zz": [8.8, 8.8, 9.7], "supercells": {"small": {"atoms": 72, "nearest_image_Å": 10}, "main": {"atoms": 140, "nearest_image_Å": 12.4, "matrix": [[2, 4, -1], [1, -3, -1], [-4, -3, -1]], "k_point": [0.23, -0.23, 0.25]}, "large": {"atoms": 280, "nearest_image_Å": 16}}}, "run_times": ["search of many r²SCAN relaxations, four at a time, in the small cell, 8 runs (72 atoms): 287 to 786 s each on 16 vCPUs (AMD EPYC).", "r²SCAN relaxation, in the main cell, 14 runs: 40 to 186 s each on 8 vCPUs (AMD EPYC, Intel Xeon).", "HSE06 band edges, in the primitive cell (4 atoms): 8 s on 32 vCPUs (AMD EPYC).", "r²SCAN band edges, in the primitive cell, 2 runs (4 atoms): 5 to 10 s each on 32 vCPUs (AMD EPYC).", "HSE06 relaxation, in the main cell, 7 runs: 5 to 30 s each on one H100.", "r²SCAN relaxation, in the large cell: 57 s on 32 vCPUs (AMD EPYC).", "r²SCAN relaxation, in the large cell: 6 s on one H100.", "PBE0 relaxation, in the main cell, 2 runs: 5 to 6 s each on one H100.", "PBE0 band edges, in the primitive cell (4 atoms): 7 s on 32 vCPUs (AMD EPYC)."]}